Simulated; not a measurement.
{"formula": "Ag2HgGeS4", "space_group": "Pc", "property": "point defect", "of": {"defect": "S vacancy", "site": ["S", "2a", 0.3676, 0.3322, 0.267]}, "method": {"name": "DD-RSH-CAM supercell at one k-point, with the atoms held where r²SCAN left them after a search in PBEsol, and corrected for its size", "program": "VASP 6.6.1, with our DFT code for the band gap and the permittivities, and pydefect 0.10.1 for the correction", "known_error": "Seven anion vacancies' levels were 0.2 eV from measured ones on average."}, "notes": ["The remaining notes are on the crystal's structure and ground state.", "r²SCAN puts Cu's and Ag's filled d levels too high, so such a compound's gap is typically 0.6 to 1.1 eV too narrow, and can close."], "caution": "Some of these results are doubtful; see the notes after them.", "values": {"host_band_gap_eV": 1.94, "stable_charges": null, "transition_levels": [{"charges": "+2/0", "above_valence_band_eV": null, "below_conduction_band_eV": null}]}, "structure": {"cell": {"a": 6.661, "b": 6.928, "c": 10.405, "beta": 129.46}, "sites": [["Ag", "2a", 0, 0.1512, 0], ["Ag", "2a", 0.2283, 0.317, 0.7537], ["Hg", "2a", 0.7211, 0.3116, 0.2383], ["Ge", "2a", 0.491, 0.1822, 0.4975], ["S", "2a", 0.1596, 0.1835, 0.5001], ["S", "2a", 0.3676, 0.3322, 0.267], ["S", "2a", 0.6081, 0.1179, 0.9922], ["S", "2a", 0.8278, 0.3295, 0.7285]], "relaxed_in": "r²SCAN", "starting_structure": "a calculated one from the Materials Project"}, "ground_state": {"method": "r²SCAN", "program": "our DFT code", "energy_above_hull_meV_per_atom": 0, "magnetic_order": "none"}, "notes_on_the_results": {"notes": ["Charges from +2 to 0 were calculated, in a supercell of 48 atoms whose images lie 9.6 Å apart. There, at one mean-value k-point, away from Γ, VASP relaxed nine defect structures with PBEsol, and then, with r²SCAN, the best at each charge that the defect held. A relaxation stops, often at its first step in the second functional, once it is predicted to gain under 4 meV more in the first or 8 meV in the second, and that gain is counted. One that runs out of steps may have up to 50 meV left. The size correction (after Kumagai and Oba) uses a static permittivity of 12.0 to 13.4 by axis. Of three sites it is on the one that is lowest at a charge of +2, by 0.03 and 0.24 eV in PBEsol. Its other charges were started only there, and on another site its levels may differ. Of the four sites that S has, only three were calculated.", "VASP then ran DD-RSH-CAM on two of the defect's structures and on the perfect cell, with the atoms held. Those are the states that were stable in r²SCAN or might become so, and the hybrid hasn't tested any other charge. The valence-band top is the perfect cell's highest level, moved by r²SCAN's step from its k-point to the true top, and the gap of 1.9 eV is DD-RSH-CAM's by our DFT code. These values leave out spin–orbit coupling, which narrows the ground state's gap by 0.02 eV. DD-RSH-CAM's share of exact exchange falls from 100% at short range to 14% at long range, which is the inverse of the crystal's electronic permittivity, and is half way between at 0.4 Å.", "As the Fermi level rises through the gap, the defect's charge seems to go from +2 to 0. (+2/0) isn't settled: at a charge of +1, the search for a trapped electron found only one that has at most a quarter of its orbital on any one atom, and whose depth this method can't give. Such a carrier can still be a small polaron that one atom shares with its neighbours. By r²SCAN or r²SCAN+rVV10, with the self-interaction taken out, most that we examined had over two thirds of their orbital on seven atoms. Whatever that state's energy, the charges +2 and 0 cross 1.06 eV above the valence-band top and 0.88 eV below the conduction-band bottom. The charge of 0 may not be stable at all, since the state at a charge of +1 may lie lower. No negative state was found to be stable in the gap.", "Counting from the valence-band top, the study from r²SCAN's energies, in HSE06's gap of 1.5 eV, has (+2/0) unsettled at 0.66 eV. Not all of that study's levels are settled.", "At a charge of +2, its nearest Ge (at first 2.24 Å away) moves about 0.7 Å outwards, its nearest Hg (at first 2.56 Å away) moves about 0.75 Å outwards, and its 2 nearest Ag (at first 2.58 Å away) move about 0.65 Å outwards. At a charge of 0, its nearest Ge (at first 2.24 Å away) moves about 0.5 Å inwards, its nearest Hg (at first 2.56 Å away) moves about 0.75 Å outwards, and its 2 nearest Ag (at first 2.58 Å away) move about 0.6 Å outwards.", "No run was made at a negative charge, since the search stops where PBEsol shows no level of the defect's own for more electrons, so such a state isn't ruled out.", "The study in r²SCAN has these doubts, which the hybrid hasn't tested. A separate search, for the crystal's doping limits, found this defect lower, with a formation energy at the valence-band top of 2.33 eV at a charge of −1 and 3.79 eV at −2, though perhaps on another site. So a stable charge or a level may be missing or wrong here."]}, "run_times": {"this_property": ["Our DFT code, r²SCAN DFPT permittivity and Born charges with their ground state (16 atoms, 72 k-points, 294-point k-mesh for the density and further k-points of its own for the field's response): 6.9 min on 16 vCPUs (AMD EPYC).", "Our DFT code, RPA@r²SCAN dielectric matrix at one q-point with its ground state (16 atoms, 2 k-points, 1,547 empty bands, 150 eV screening cutoff): 43 s on 16 vCPUs (AMD EPYC).", "Our DFT code, DD-RSH-CAM single point (16 atoms, 54 k-points): 3.6 min on 32 vCPUs (AMD EPYC).", "Our DFT code, DD-RSH-CAM's screened stand-in single point with band energies (16 atoms, 54 k-points, bands at 1 k-point): 3.7 min on 32 vCPUs (AMD EPYC).", "Our DFT code, HSE06 single point with band energies (16 atoms, 54 k-points, bands at 1 k-point): 2.2 min on 32 vCPUs (AMD EPYC).", "Our DFT code, r²SCAN single point with band energies (16 atoms, 54 k-points, bands at 4 k-points): 20 s on 4 vCPUs (AMD EPYC 9R45).", "Our DFT code, r²SCAN DFPT Γ-point phonons, permittivity and Born charges with their ground state (16 atoms, 72 k-points, 294-point k-mesh for the density and further k-points of its own for the field's response): 9.4 min on 16 vCPUs (Intel Xeon).", "pydefect, finite-size charge corrections, 13 runs: 2 to 3 s each on 4 vCPUs (AMD EPYC), summing to 31 s.", "Its runs, timed or not, include those on the perfect crystal, and the semilocal search for the defect's structures."]}}